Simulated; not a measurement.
{"subject": "Diffusion of one Ga adatom on bare Ge(100), with buckled dimers (p(2×2))", "series": ["Adatoms on bare Ge(100), with buckled dimers (p(2×2)), in which the adatom changes", "Ga adatoms on bare faces of compounds and semiconductors, in which the substrate changes"], "substrate": "The cell has Ge₅₆H₁₆ and one adatom, in 11.31 × 11.31 Å at 90°, and is 25.2 Å high. The slab was cut from the bulk crystal, with 7 atomic layers and an H-capped back. The lowest 2 layers and their H are held. Its lattice constants are r²SCAN+rVV10's. The p(2×2) buckling stands in for the real face's closely related c(4×2). The clean slab was relaxed in each semilocal method, also from one random shake, after which it distorted by up to 0.13 Å in PBEsol (which lowers the cell by 0.02 eV). Each method keeps its own lowest structure, and the others' began from r²SCAN+rVV10's.", "method": {"r²SCAN+rVV10": "Plane-wave PAW in the DFT code, with a cutoff of 510 eV (the middle of a smooth one), 2 × 2 k-points shifted off Γ, Gaussian smearing of 0.01 eV extrapolated to zero, and a dipole correction. Spin is collinear, with a free moment. Each site and saddle is converged to 0.03 eV/Å on DFT's own forces, and each saddle's DFT curvature along its path is negative or nearly zero, unless a doubt says otherwise. Forces had an SCF tolerance of 1e-6 eV an atom, which is looser than the default. Each energy had the default, and the program's search for lower electronic states.", "rev-vdW-DF2": "Converged in the same way in the same cell, with a cutoff of 510 eV. r²SCAN+rVV10's points didn't give its barriers, so it had a search of its own, from those paths.", "PBEsol": "Converged in the same way in the same cell, with a cutoff of 510 eV. r²SCAN+rVV10's points didn't give its barriers, so it had a search of its own, from those paths.", "HSE06+D3(BJ)": "Single points on r²SCAN+rVV10's structures, at 510 eV, with the search for lower electronic states. D3 has its published weights, under which its coefficients can jump along a path, so the barriers are HSE06's without it. Only each route's highest saddle was repeated.", "search": "The learned potential PET-MAD-S v1.6.0, corrected to this case's 67 r²SCAN+rVV10 points, proposed the structures. From 19 unlike places it found 3 sites and traced 9 paths between sites. Exchange with the surface's atoms isn't covered. Every energy here is DFT's, but which sites a saddle joins, and the stability of each point in other directions, rest on that corrected potential. One more round let routes stop at minima beneath the surface that lie above the lowest site, and gave no clearly lower route on the corrected potential.", "left_out": "The energies have no zero-point or thermal part, and no spin–orbit coupling. The cell is neutral, and the surface has no defects but those named."}, "known_errors": ["Against 87 measured barriers on flat faces, mostly of metals, r²SCAN+rVV10's median error is 26% (0.08 eV), more often too high than too low, which misses our mark of 20%. Between cases that share an adatom or a substrate and differ by over 0.1 eV, it has the right order in 169 of 186 pairs, with a mean error of 47% of the mean difference. The measurements have errors too, and those of different laboratories sometimes differ severalfold. Only 9 of them aren't on metals (Ge(001), Si(001), TiO2(110), graphene), and there the median error is 31% (0.09 eV), or 26% in PBEsol.", "Against 26 measured adsorption energies of metal atoms, nearly all on metals, r²SCAN+rVV10's median error is 26% (0.53 eV; always guessing the measured median gives 15%), and it binds too strongly in 21. That misses our mark of 10%.", "A harder search from other starts, begun on another potential, was made for 19 random cases of this sort (4 slower ones, on the less symmetric faces above all, had not ended, and may do worse). It changed 1 of 18 barriers by over 0.03 eV (+0.12 eV), and 3 more had a value in only one of the searches. Rearranged structures are only met by chance, and it met one over 0.1 eV below the usual search's lowest in 4 of those cases. In one its lowest site was 0.1 eV (3%) lower.", "Thicker or wider slabs of this sort weren't tried with an adatom."], "meanings": "An adsorption energy is from the clean slab and the free atom, and is negative where the atom binds. A barrier for hopping is the highest saddle on the lowest route that was found from the adatom's lowest site to a copy of it, less that site's energy. A structure counts as rearranged, and not as a site, if an atom of the slab has left its place, or if the adatom lies over 2 Å below where it would touch the slab from above (by covalent radii).", "doubts": ["Some of these results are doubtful; see the notes after them."], "energies_eV": {"barrier for hopping, in the easiest direction": {"r²SCAN+rVV10": 0.28, "rev-vdW-DF2": 0.287, "PBEsol": 0.367, "HSE06": 0.221}, "barrier for hopping, in any other direction": {"r²SCAN+rVV10": 0.398, "PBEsol": 0.369, "HSE06": 0.367}, "adsorption energy": {"r²SCAN+rVV10": -2.645, "rev-vdW-DF2": -2.476, "PBEsol": -2.768, "HSE06+D3(BJ)": -2.473}}, "agreement_between_methods": ["The barrier for hopping spans 0.146 eV among these 4 methods, or 51% of their mean size.", "The adsorption energy spans 0.295 eV among these 4 methods, or 11% of their mean size.", "They agree on the sign of each energy that more than one of them gives."], "rates_per_second": {"about": "At 25, 100, 250 and 400 °C, for crossing one copy of that saddle from the site that its barrier counts from, by transition-state theory with no tunnelling or recrossing. Every method takes r²SCAN+rVV10's prefactors, which treat the adatom alone, on a held slab, as a quantum harmonic oscillator. The prefactors haven't been checked against measurements, and an error of 0.1 eV in a barrier changes a rate 49-fold at 25 °C and 5.6-fold at 400 °C.", "hopping, in the easiest direction": {"prefactor": "4.8e12, 4.7e12, 4.7e12, 4.7e12 (from vibrations of 1.6, 3.5 and 3.8 THz at the site, and 1.5 and 2.9 THz across the saddle)", "r²SCAN+rVV10": "8.8e7, 7.8e8, 9.4e9, 3.8e10", "rev-vdW-DF2": "6.7e7, 6.3e8, 8.1e9, 3.3e10", "PBEsol": "3.0e6, 5.2e7, 1.4e9, 8.4e9", "HSE06": "8.7e8, 4.9e9, 3.5e10, 1.0e11", "fastest_over_slowest": "2.9e2, 94, 25, 12"}, "hopping, in any other direction": {"prefactor": "4.0e12, 4.0e12, 4.0e12, 4.0e12 (from vibrations of 1.6, 3.5 and 3.8 THz at the site, and 1.5 and 3.5 THz across the saddle)", "r²SCAN+rVV10": "7.6e5, 1.7e7, 5.9e8, 4.2e9", "rev-vdW-DF2": "1.4e6, 2.8e7, 8.4e8, 5.5e9", "PBEsol": "2.3e6, 4.2e7, 1.1e9, 6.9e9", "HSE06": "2.5e6, 4.4e7, 1.2e9, 7.1e9", "fastest_over_slowest": "3.3, 2.6, 2, 1.7"}}, "routes_in_r²SCAN+rVV10": {"barrier for hopping, in the easiest direction": "The route runs along the dimer rows. On the corrected potential the route has 6 moves, of 1.5, 1.5, 2.9, 1.5, 2.9 and 1.5 Å, and advances by (-5.7, -5.7) Å.", "barrier for hopping, in any other direction": "The route runs across the dimer rows. On the corrected potential the route has 5 moves, of 1.5, 1.5, 1.5, 3.4 and 2.8 Å, and advances by (5.7, -5.7) Å."}, "sites_and_saddles_in_r²SCAN+rVV10": {"lowest site": {"nearest_neighbours_A": "1 Ge at 2.58, 1 Ge at 2.60, 1 Ge at 2.94", "height_over_the_clean_slab's_outermost_atom_A": 1.05, "most_displaced_atom_of_the_slab": "Ge, by 0.50 Å", "adatom's_Bader_charge_e": 0.33, "adatom's_Hirshfeld_moment_muB": 0.0, "atoms_around_the_adatom_A": "Ga 0.00 0.00 0.00; Ge 1.80 1.02 -1.53; Ge -0.87 -1.81 -1.65; Ge -0.02 0.10 -2.94; Ge 0.90 -3.60 -0.99; Ge 3.54 -0.66 -1.98"}, "saddle of the hop in the easiest direction": {"energy_over_the_lowest_site_eV": 0.28, "nearest_neighbours_A": "1 Ge at 2.77, 1 Ge at 2.79, 1 Ge at 2.84, 1 Ge at 2.85", "height_over_the_clean_slab's_outermost_atom_A": 1.16, "most_displaced_atom_of_the_slab": "Ge, by 0.23 Å", "adatom's_Bader_charge_e": 0.37, "adatom's_Hirshfeld_moment_muB": 0.14, "cell's_moment_muB": 1.0, "highest_filled_and_lowest_empty_level_at_the_sampled_k_points_from_the_vacuum_eV": {"r²SCAN+rVV10": [-4.78, -4.31], "HSE06+D3(BJ)": [-4.76, -4.09]}, "adatom's_rough_share_of_the_motion_along_the_path": 0.61, "atoms_around_the_adatom_A": "Ga 0.00 0.00 0.00; Ge 0.39 2.43 -1.26; Ge -0.38 -2.46 -1.25; Ge -2.11 -0.58 -1.81; Ge 2.13 0.55 -1.81; Ge -1.25 1.45 -2.87; Ge 1.26 -1.48 -2.87"}, "saddle of the hop in another direction": {"energy_over_the_lowest_site_eV": 0.398, "nearest_neighbours_A": "1 Ge at 2.56, 1 Ge at 2.96", "height_over_the_clean_slab's_outermost_atom_A": 0.33, "most_displaced_atom_of_the_slab": "Ge, by 0.23 Å", "adatom's_Bader_charge_e": 0.42, "adatom's_Hirshfeld_moment_muB": 0.0, "adatom's_rough_share_of_the_motion_along_the_path": 0.97, "atoms_around_the_adatom_A": "Ga 0.00 0.00 0.00; Ge -2.15 1.32 -0.47; Ge -0.23 2.20 -1.97; Ge 2.85 -0.61 -1.98; Ge 1.95 -2.72 -1.18; Ge -2.99 -0.53 -1.98; Ge 1.30 0.78 -3.33; Ge -0.18 -3.60 -1.93; Ge -1.55 -2.06 -3.30"}, "other site 1": {"energy_over_the_lowest_site_eV": 0.189, "nearest_neighbours_A": "1 Ge at 2.53, 1 Ge at 2.69, 1 Ge at 3.00", "height_over_the_clean_slab's_outermost_atom_A": 1.39, "most_displaced_atom_of_the_slab": "Ge, by 0.51 Å", "adatom's_Bader_charge_e": 0.37, "adatom's_Hirshfeld_moment_muB": 0.12, "cell's_moment_muB": 1.0, "highest_filled_and_lowest_empty_level_at_the_sampled_k_points_from_the_vacuum_eV": {"r²SCAN+rVV10": [-4.61, -4.38]}, "atoms_around_the_adatom_A": "Ga 0.00 0.00 0.00; Ge -1.67 -0.39 -1.86; Ge 0.30 -2.22 -1.49; Ge 1.13 2.35 -1.48; Ge -0.60 1.44 -3.08; Ge 2.90 0.74 -2.27; Ge 2.03 -1.38 -3.08"}}, "in_the_other_searches": {"rev-vdW-DF2": {"lowest site": {"nearest_neighbours_A": "1 Ge at 2.58, 1 Ge at 2.59, 1 Ge at 2.95", "size_of_the_adatom's_moment_muB": 0.0}, "saddle of the easiest hop": {"nearest_neighbours_A": "1 Ge at 2.56, 1 Ge at 2.87, 1 Ge at 3.00", "size_of_the_adatom's_moment_muB": 0.0}}, "PBEsol": {"lowest site": {"nearest_neighbours_A": "1 Ge at 2.58, 1 Ge at 2.62, 1 Ge at 2.96", "size_of_the_adatom's_moment_muB": 0.0}, "saddle of the easiest hop": {"nearest_neighbours_A": "1 Ge at 2.67, 1 Ge at 2.84", "size_of_the_adatom's_moment_muB": 0.16}}}, "clean_surface": {"band_edges_on_a_Γ_centred_2x2_mesh_from_the_vacuum_eV": {"r²SCAN+rVV10": [-4.95, -4.65], "HSE06+D3(BJ)": [-5.05, -4.41]}, "the_same_at_the_k_points_of_the_adatom's_runs,_which_can_miss_the_edges": {"r²SCAN+rVV10": [-5.0, -4.58], "HSE06+D3(BJ)": [-5.1, -4.34]}}, "free_atom": {"moment_muB": {"r²SCAN+rVV10": 1.0, "rev-vdW-DF2": 1.0, "PBEsol": 1.0, "HSE06+D3(BJ)": 1.0}}, "notes_on_the_results": {"doubts": ["The search in PBEsol ended with a site or path that DFT hadn't converged and that might change a barrier.", "The search in PBEsol stopped at its limit of paths or time, with rival routes untraced, so a barrier may be too high, and the direction that is called the easiest is only the easiest that was found.", "PBEsol converged on a lower saddle than the one given, which the search's last paths don't include, so it may have missed a lower route.", "In r²SCAN+rVV10 the lowest site and saddle of the hop in another direction have partly filled or nearly touching levels, so the energy and moment there may depend on the cell and the k-mesh, and no polaron was sought.", "In HSE06+D3(BJ) the lowest site and saddle of the hop in another direction have partly filled or nearly touching levels, so the energy and moment there may depend on the cell and the k-mesh, and no polaron was sought."]}, "run_times": ["r²SCAN+rVV10 relaxation of a clean slab (72 atoms): 146 s on 16 vCPUs (AMD EPYC).", "search for sites and paths on the learned potential PET-MAD-S v1.6.0 (73 atoms): 131 s on 8 vCPUs (Intel Xeon).", "r²SCAN+rVV10 single points that steer the search in the DFT code, 13 runs (73 atoms): 12 to 16 s each on one H100.", "search for sites and paths on the learned potential PET-MAD-S v1.6.0, corrected to the DFT points so far, 9 runs (73 atoms): 315 to 5,137 s each on 8 vCPUs (AMD EPYC, Intel Xeon).", "r²SCAN+rVV10 points that settle a minimum, and its search for lower states, in the DFT code, 3 runs (73 atoms): 33 to 43 s each on one H100.", "r²SCAN+rVV10 points that settle a saddle, and its search for lower states, in the DFT code, 6 runs (73 atoms): 38 to 80 s each on one H100.", "r²SCAN+rVV10 single point of a clean slab, with the search for lower states, in the DFT code (72 atoms): 133 s on 16 vCPUs (AMD EPYC).", "r²SCAN+rVV10 states of a free atom in the DFT code (1 atoms): 92 s on 8 vCPUs (AMD EPYC).", "r²SCAN+rVV10 single point of a clean slab, for its band edges, in the DFT code (72 atoms): 8 s on one H100.", "r²SCAN+rVV10 single points for the adatom's vibrations in the DFT code, 3 runs (73 atoms): 17 to 25 s each on one H100.", "rev-vdW-DF2 relaxation of a clean slab, 2 runs (72 atoms): 37 to 147 s each on 16 vCPUs (AMD EPYC).", "rev-vdW-DF2 single point of a clean slab, with the search for lower states, in the DFT code (72 atoms): 95 s on 16 vCPUs (AMD EPYC).", "rev-vdW-DF2 states of a free atom in the DFT code (1 atoms): 200 s on 8 vCPUs (AMD EPYC).", "rev-vdW-DF2 points that settle a minimum, and its search for lower states, in the DFT code, 3 runs (73 atoms): 39 to 56 s each on one H100.", "rev-vdW-DF2 points that settle a saddle, and its search for lower states, in the DFT code, 8 runs (73 atoms): 30 to 74 s each on one H100.", "rev-vdW-DF2 single points that steer the search in the DFT code, 12 runs (73 atoms): 10 to 33 s each on one H100.", "PBEsol relaxation of a clean slab, 2 runs (72 atoms): 24 to 127 s each on 16 vCPUs (AMD EPYC).", "PBEsol single point of a clean slab, with the search for lower states, in the DFT code (72 atoms): 81 s on 16 vCPUs (AMD EPYC).", "PBEsol states of a free atom in the DFT code (1 atoms): 43 s on 8 vCPUs (AMD EPYC).", "PBEsol points that settle a minimum, and its search for lower states, in the DFT code, 29 runs (73 atoms): 27 to 108 s each on one H100.", "PBEsol points that settle a saddle, and its search for lower states, in the DFT code, 50 runs (73 atoms): 29 to 132 s each on one H100.", "PBEsol single points that steer the search in the DFT code, 122 runs (73 atoms): 9 to 24 s each on one H100.", "search for sites and paths on the learned potential PET-MAD-S v1.6.0, corrected to the DFT points so far, 14 runs (73 atoms): 2,612 to 14,108 s each on 16 vCPUs (AMD EPYC, Intel Xeon).", "HSE06+D3(BJ) single point of a clean slab, with the search for lower states, in the DFT code (72 atoms): 41 s on one H200.", "HSE06+D3(BJ) states of a free atom in the DFT code (1 atoms): 113 s on 8 vCPUs (AMD EPYC).", "HSE06+D3(BJ) single point of a clean slab, for its band edges, in the DFT code (72 atoms): 12 s on one H200.", "HSE06+D3(BJ) single points, with the search for lower states, in the DFT code (73 atoms): 124 s on one H100."]}